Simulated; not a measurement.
{"formula": "BS", "space_group": "P-3m1", "property": "refractive index and optical absorption", "method": {"name": "r²SCAN+rVV10 by independent particles, moved to HSE06's gap, without excitons, local fields, phonons or spin–orbit coupling", "program": "dft", "known_error": "In our tests on 54 crystals with direct gaps over 1.2 eV, it missed the refractive index measured below the gap by 3% on average, while Abbe numbers were about a quarter too high, and absorption near the edge was often only half the measured."}, "notes": ["Local fields would lower the index and the absorption most for light polarised perpendicular to its layers. In our tests on four layered semiconductors, that index less the one within the layers was 0.2 to 0.6 too high, so a large birefringence may be half the real one, and a small one many times too small or of the wrong sign.", "The onsets share the error of HSE06's gap. In our tests on 150 semiconductors to which it gave 1 to 4 eV, HSE06 missed the measured gap by 0.3 eV on average, and was up to about 1 eV too narrow in ionic ones.", "The remaining notes are on the crystal's structure and ground state.", "The gap in r²SCAN+rVV10 is typically 20 to 30% too narrow, by our tests."], "structure": {"cell": {"a": 3.051, "c": 6.908}, "sites": [["B", "2c", 0, 0, 0.1229], ["S", "2d", "1/3", "2/3", 0.2437]], "relaxed_in": "r²SCAN+rVV10", "starting_structure": "a calculated one from the Alexandria database"}, "values": {"refractive_index_at_long_wavelengths": 2.39, "electronic_permittivity": 5.72, "refractive_index_at_589_nm": 2.46, "refractive_index_at_589_nm_by_polarisation": {"across c": 2.6, "along c": 2.17}, "birefringence_at_long_wavelengths": 0.384, "birefringence_at_589_nm": 0.421, "abbe_number": 27, "onset_of_direct_absorption_at_1_per_μm_eV": 4.33, "onset_above_band_gap_eV": 1.3, "onset_of_direct_absorption_at_10_per_μm_eV": 4.69, "direct_absorption_at_589_nm_per_μm": 0, "efficiency_of_an_ideal_solar_cell_0.5_μm_thick_by_direct_absorption_percent": 0.0}, "ground_state": {"method": "r²SCAN+rVV10", "program": "dft", "energy_above_hull_meV_per_atom": 0, "magnetic_order": "none"}, "notes_on_the_results": {"notes": ["Every transition is moved up by 0.89 eV, which makes the least direct gap 4.32 eV, as in HSE06. The band gap in HSE06 is 3.03 eV, and without phonons nothing is absorbed between the two.", "The transition across r²SCAN+rVV10's least direct gap, at A, is allowed: its Kane energy 2|p|²/m is 1.38 eV, as a mean over polarisations (2.1 across c and 0.00 along c). That is summed over the 2 transitions within about 0.03 eV of the lowest.", "Some polarisation reaches 1 per μm at 4.32 eV, and at 4.41 eV all of them do, a spread of 0.08 eV. By axis, it is first reached at 4.32 eV across c and 4.41 eV along c.", "Up to 11 eV, the mean ε₂, smoothed by 0.1 eV, has peaks of 7.0 at 6.3 eV, 18 at 7.6 eV and 17 at 8.2 eV.", "Sunlight (AM1.5G) offers 1.7 mA/cm² above the band gap of 3.03 eV, of which a film 500 nm thick on a mirror, with no reflection at its front, absorbs 0.0 by direct transitions. With only the radiative loss of a perfect absorber with that gap, a film's efficiency would be 0.0%. With so indirect a gap a real film also absorbs with a phonon's help, as silicon does, and could be far more efficient."]}, "run_times": {"this_property": ["HSE06 single point with band energies, 2 runs (4 atoms, 243 k-points): 8 s (bands at 4 k-points) and 8 s (bands at 2 k-points) on 16 vCPUs (AMD EPYC).", "r²SCAN+rVV10 single point with independent-particle optics (4 atoms, 324 k-points, 22 bands, k·p interpolation between the k-points): 10 s on 4 vCPUs (AMD EPYC).", "r²SCAN+rVV10 single point with independent-particle optics (4 atoms, 324 k-points, 1 k-point for the optics, 8 empty bands): 4 s on 4 vCPUs (AMD EPYC).", "Together these used 5.2 vCPU-minutes."]}}